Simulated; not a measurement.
{"formula": "Zn5SeS4", "space_group": "P3m1", "property": "Pockels effect", "method": {"name": "r²SCAN perturbation theory for χ⁽²⁾, the Raman tensors, the Born charges and the vibrations at Γ, in a clamped cell at 0 K and at low optical frequency", "program": "The DFT code, with our own scripts for combining those by Veithen, Gonze and Ghosez's formula", "known_error": "In our tests on ten bulk crystals with gaps over 1.5 eV in r²SCAN, a main entry was typically 16% from the measured one and 0.6 to 1.3 times it, but three or four times off against films of AlN and GaN, and other entries were rougher."}, "notes": ["r is in Voigt's notation, with x along a and z along c. Symmetry gives the entries that aren't listed, and all change sign in the inverted crystal.", "Each largest value is over all polarisations of the light and directions of the field. The field's sense, which isn't given, is the one that makes r positive, and its parts' signs follow that.", "A field E changes the refractive index n by −n³rE/2.", "The remaining notes are on the crystal's structure and ground state.", "The gap in r²SCAN is typically 20 to 30% too narrow, by our tests."], "caution": "The crystal's structure or ground state is in some doubt; see the notes after the results.", "structure": {"cell": {"a": 3.845, "c": 31.56}, "sites": [["Zn", "1a", 0, 0, 0], ["Zn", "1a", 0, 0, 0.1965], ["Zn", "1a", 0, 0, 0.3933], ["Zn", "1a", 0, 0, 0.59], ["Zn", "1a", 0, 0, 0.7951], ["Zn", "1b", "1/3", "2/3", 0.0982], ["Zn", "1b", "1/3", "2/3", 0.2949], ["Zn", "1b", "1/3", "2/3", 0.4916], ["Zn", "1b", "1/3", "2/3", 0.688], ["Zn", "1b", "1/3", "2/3", 0.8929], ["Se", "1a", 0, 0, 0.7173], ["Se", "1a", 0, 0, 0.9222], ["S", "1a", 0, 0, 0.1224], ["S", "1a", 0, 0, 0.3191], ["S", "1a", 0, 0, 0.5158], ["S", "1b", "1/3", "2/3", 0.024], ["S", "1b", "1/3", "2/3", 0.2208], ["S", "1b", "1/3", "2/3", 0.4175], ["S", "1b", "1/3", "2/3", 0.6142], ["S", "1b", "1/3", "2/3", 0.8191]], "relaxed_in": "r²SCAN", "starting_structure": "a calculated one from the Alexandria database"}, "values": {"largest_r_pm_per_V": 2.03, "largest_n3r_pm_per_V": 27.0, "largest_n3r_over_the_permittivity_along_the_field_pm_per_V": 3.02, "of_the_largest_r": {"light_polarised": "along c", "field": "along c", "electrons_part_pm_per_V": 1.68, "ions_part_pm_per_V": 0.35, "clamped_permittivity_along_the_field": 8.96, "vibrations_that_give_most": [{"frequency_cm-1": 286, "part_pm_per_V": 0.21, "kinetic_energy": "68% on S and 25% on Zn"}, {"frequency_cm-1": 227, "part_pm_per_V": 0.18, "kinetic_energy": "51% on Se and 42% on Zn"}]}, "r_pm_per_V": {"r33": 2.03, "r13": -0.94, "r51": -0.91, "r22": 0.04}, "electrons_parts_pm_per_V": {"r33": 1.68, "r13": -0.65, "r51": -0.64, "r22": 0.07}, "ions_parts_pm_per_V": {"r33": 0.35, "r13": -0.3, "r51": -0.27, "r22": -0.03}, "refractive_indices_for_light_polarised": {"across c": 2.352, "along c": 2.372}}, "ground_state": {"method": "r²SCAN", "program": "dft", "energy_above_hull_meV_per_atom": 11, "magnetic_order": "none"}, "notes_on_the_results": {"notes": ["The electrons' response keeps r²SCAN's own gap, which is about 2.2 eV on its k-mesh, though a mesh can miss the band edges. The cell is clamped, as above its acoustic resonances, so the part that a piezoelectric strain adds is left out.", "The product n³r is largest for about the same light and field as r.", "The ratio of n³r to the clamped permittivity along the field is largest for about the same light and field as r.", "The remaining notes are on the crystal's structure and ground state.", "Another structure of this formula, one from the Materials Project in space group I-4m2, lies 5 meV per atom below the crystal."]}, "run_times": {"this_property": ["r²SCAN DFPT Raman tensors and χ⁽²⁾ with their ground state (20 atoms, 36 k-points, 200-point k-mesh for the density and further k-points of its own for the field's response): 8.9 min on 16 vCPUs (Intel Xeon).", "r²SCAN DFPT Γ-point phonons, permittivity and Born charges with their ground state (20 atoms, 49 k-points, further k-points of its own for the field's response): 94 s on 16 vCPUs (AMD EPYC).", "Together these used 2.8 vCPU-hours."]}}